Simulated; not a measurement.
{"formula": "Hf3SnO8", "space_group": "P2", "property": "point defect", "of": {"defect": "Al on Sn's site"}, "method": {"name": "DD-RSH-CAM supercell at one k-point, with the atoms held where r²SCAN left them after a search in PBEsol, and corrected for its size", "program": "VASP 6.6.1, with our DFT code for the band gap and the permittivities, and pydefect 0.10.1 for the correction", "known_error": "Four deep acceptors' levels were 0.4 to 1.2 eV deeper than measured."}, "notes": ["Charges from +3 to −1 were calculated, in a supercell of 96 atoms whose images lie 11.3 Å apart. There, at one mean-value k-point, away from Γ, VASP relaxed 15 defect structures with PBEsol, and then, with r²SCAN, the best at each charge that the defect held. A relaxation stops, often at its first step in the second functional, once it is predicted to gain under 4 meV more in the first or 8 meV in the second, and that gain is counted. One that runs out of steps may have up to 50 meV left. The size correction (after Kumagai and Oba) uses a static permittivity of 17 to 21 by axis.", "Only the nearest neighbours are listed, so longer bonds may be left out.", "The remaining notes are on the crystal's structure and ground state.", "The gap in r²SCAN is typically 20 to 30% too narrow, by our tests."], "caution": "Some of these results are doubtful; see the notes after them.", "values": {"host_band_gap_eV": 6.81, "stable_charges": null, "transition_levels": [{"charges": "+2/0", "above_valence_band_eV": null, "below_conduction_band_eV": null}, {"charges": "0/-1", "above_valence_band_eV": 2.25, "below_conduction_band_eV": 4.56}]}, "structure": {"cell": {"a": 4.882, "b": 5.728, "c": 5.217, "beta": 90.51}, "sites": [["Hf", "1a", 0, 0, 0], ["Hf", "1b", 0, 0.6424, 0.5], ["Hf", "1c", 0.5, 0.4998, 0], ["Sn", "1d", 0.5, 0.1474, 0.5], ["O", "2e", 0.2208, 0.7115, 0.83], ["O", "2e", 0.231, 0.9239, 0.329], ["O", "2e", 0.2729, 0.4225, 0.3251], ["O", "2e", 0.2752, 0.2105, 0.8249]], "relaxed_in": "r²SCAN", "starting_structure": "a calculated one from the Materials Project"}, "ground_state": {"method": "r²SCAN", "program": "our DFT code", "energy_above_hull_meV_per_atom": 34, "magnetic_order": "none"}, "notes_on_the_results": {"notes": ["VASP then ran DD-RSH-CAM on five of the defect's structures and on the perfect cell, with the atoms held. Those are the states that were stable in r²SCAN or might become so, and the hybrid hasn't tested any other charge. The valence-band top is the perfect cell's highest level, moved by r²SCAN's step from its k-point to the true top, and the gap of 6.8 eV is DD-RSH-CAM's by our DFT code. These values leave out spin–orbit coupling, which hardly changes the ground state's gap. DD-RSH-CAM's share of exact exchange falls from 100% at short range to 23% at long range, which is the inverse of the crystal's electronic permittivity, and is half way between at 0.3 Å. Where a band edge is made of d levels whose shell isn't full, DD-RSH-CAM's gap can be far too wide: by 1 to 3 eV in the monoxides from MnO to NiO (Liu et al., 2020, J. Phys.: Condens. Matter 32, 015502). In our tests it is 0.7 eV too wide in TiO₂, whose shell is empty, and in LiCoO₂, whose cobalt has no moment, it is 6.5 eV where HSE06 gives 4.2.", "The study in r²SCAN has these doubts. The closed shell at a charge of +1 came out unstable beside a stable open one, from whose structure it wasn't started. So a lower form or spin of it may have been missed, and its energy and levels aren't settled. By this method a hole also traps itself in the perfect crystal, by 0.74 eV, so no more than the rest of its depth binds it to the defect. The hybrid ran only on its structures, so a level beside a charge of +1 isn't settled here either.", "As the Fermi level rises through the gap, the defect's charge seems to go from +2 to 0, then −1. (+2/0) isn't settled, and came out 1.71 eV above the valence-band top and 5.10 eV below the conduction-band bottom. It takes more than one electron at once, but there the charge +1 lies 0.07 eV higher, so near that a negative U isn't shown. (0/−1) lies 2.25 eV above the valence-band top and 4.56 eV below the conduction-band bottom.", "Counting from the valence-band top, the study from r²SCAN's energies, in HSE06's gap of 5.5 eV, has (+2/0) unsettled at 0.65 eV; (0/−1) at 1.45 eV. That puts (0/−1) 4.06 eV below HSE06's conduction-band bottom. That study's energy at a charge of 0 isn't plain r²SCAN's, whose self-interaction tends to spread a carrier. The trapped hole's energy is taken from its orbital, as calculated in the same structure without that carrier. Not all of that study's levels are settled.", "At a charge of −1, it has 6 O at 1.95 to 2.04 Å, where Sn had 6 O at 2.03 to 2.13 Å. At a charge of 0, with one unpaired electron and 84% of the atoms' spin on one O, it has 6 O at 1.92 to 2.03 Å, where Sn had 6 O at 2.03 to 2.13 Å. At a charge of +2, with one unpaired electron and 71% of the atoms' spin on one O, it has 5 O at 1.77 to 2.01 Å, where Sn had 6 O at 2.03 to 2.13 Å (of which 1 O is now 2.45 Å away), and lies 0.5 Å off the site, and one O atom has moved 1.4 Å off its site, and two O have formed a bond of 1.45 Å.", "At a charge of +2, DD-RSH-CAM leaves a force of 1.5 eV/Å, net of any in the perfect cell, on an atom, so that state might gain up to some tenths of an eV by relaxing. With self-interaction taken out, the study in r²SCAN traps a hole 1.45 eV from the valence-band top, at a charge of 0. Methods can differ by half an eV or more on such a carrier, even on one structure."]}, "run_times": {"this_property": ["Our DFT code, r²SCAN DFPT permittivity and Born charges with their ground state (12 atoms, 72 k-points, further k-points of its own for the field's response): 1.8 min on 4 vCPUs (AMD EPYC 7R43).", "Our DFT code, RPA@r²SCAN dielectric matrix at one q-point with its ground state (12 atoms, 4 k-points, 1,310 empty bands, 150 eV screening cutoff): 55 s on 16 vCPUs (Intel Xeon).", "Our DFT code, DD-RSH-CAM single point (12 atoms, 36 k-points): 53 s on 16 vCPUs (AMD EPYC).", "Our DFT code, DD-RSH-CAM's screened stand-in single point with band energies (12 atoms, 36 k-points, bands at 2 k-points): 73 s on 16 vCPUs (AMD EPYC).", "Our DFT code, r²SCAN single point (12 atoms, 72 k-points): 16 s on 4 vCPUs (Intel Xeon Platinum 8488C).", "Our DFT code, HSE06 single point with band energies (12 atoms, 36 k-points, bands at 2 k-points): 48 s on 16 vCPUs (AMD EPYC).", "Our DFT code, r²SCAN single point with band energies (12 atoms, 128 k-points, bands at 4 k-points): 18 s on 4 vCPUs (Intel Xeon 6975P-C).", "Our DFT code, r²SCAN DFPT Γ-point phonons, permittivity and Born charges with their ground state (12 atoms, 72 k-points, further k-points of its own for the field's response): 28 s on 16 vCPUs (AMD EPYC).", "pydefect, finite-size charge corrections, 27 runs: 2 to 3 s each on 4 vCPUs, summing to 56 s.", "Its runs, timed or not, include those on the perfect crystal, and the semilocal search for the defect's structures."]}}